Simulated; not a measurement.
{"formula": "Cs2Sn2Te2Se", "space_group": "C2/m", "property": "relaxed structure and formation energy", "method": {"name": "r²SCAN+rVV10", "program": "dft"}, "notes": ["A learned potential took the relaxation's first steps, and DFT finished it. No distortion of lower symmetry was looked for, except any that an order of spins or orbitals brings, so the crystal may be unstable against one.", "The values with spin–orbit coupling rest on a further run, with no atom moved. All the others leave it out.", "The hull is built from a list of measured and predicted phases of these elements, in the same method. Most of those were relaxed by a learned potential and then loosely by DFT, which in a few left the potential's cell as it was.", "Our list of phases has no other structure of this formula, so none was compared."], "caution": "Some of these results are doubtful; see the notes after them.", "values": {"formation_energy_eV_per_atom": -0.814, "energy_above_hull_meV_per_atom": 39, "cohesive_energy_eV_per_atom": 3.13, "band_gap_eV": 0.36, "gap_is_direct": false, "least_direct_gap_eV": 0.66, "density_g_per_cm3": 5.05, "volume_Å3_per_atom": 39.31, "magnetic_order": "none", "formation_energy_with_spin_orbit_eV_per_atom": -0.81, "band_gap_with_spin_orbit_eV": 0.33, "least_direct_gap_with_spin_orbit_eV": 0.61, "dimensions_of_bonding": 3, "is_polar": false, "nearest_neighbours_Å": {"Sn–Se": 2.69, "Sn–Te": 2.93, "Cs–Se": 3.63}, "neighbours": {"Cs": "2 Se at 3.63 Å, 5 Te (1 at 3.75, 2 at 3.92 and 2 at 4.08 Å) and 1 Sn at 3.95 Å", "Sn": "1 Se at 2.69 Å and 2 Te at 2.93 Å [SnSeTe₂ trigonal pyramid]", "Te": "2 Sn at 2.93 Å (94° apart) and 5 Cs (1 at 3.75, 2 at 3.92 and 2 at 4.08 Å)", "Se": "2 Sn at 2.69 Å (180° apart) and 4 Cs at 3.63 Å"}, "shortest_distances_of_other_pairs_Å": {"Sn–Sn": 3.54}, "lowest_mixture_of_other_formulas": [{"formula": "Cs3SnSe3", "space_group": "C2/c", "share_of_atoms": 0.333, "formation_energy_eV_per_atom": -1.247, "structure_is_by_analogy": true}, {"formula": "Cs3SnTe3", "space_group": "C2/c", "share_of_atoms": 0.333, "formation_energy_eV_per_atom": -1.072, "structure_is_from": "the Materials Project"}, {"formula": "SnTe", "space_group": "Fm-3m", "share_of_atoms": 0.286, "formation_energy_eV_per_atom": -0.283, "structure_is_from": "the Materials Project"}, {"formula": "Sn", "share_of_atoms": 0.048}], "energy_above_that_mixture_meV_per_atom": 39}, "structure": {"cell": {"a": 14.424, "b": 4.296, "c": 10.539, "beta": 122.56}, "sites": [["Cs", "4i", 0.4608, 0, 0.6966], ["Sn", "4i", 0.2161, 0, 0.1025], ["Te", "4i", 0.1914, 0, 0.6724], ["Se", "2a", 0, 0, 0]], "relaxed_in": "r²SCAN+rVV10", "before_relaxation": {"source": "a calculated one from the Alexandria database", "space_group": "C2/m", "cell": {"a": 14.709, "b": 4.389, "c": 10.763, "beta": 122.51}, "sites": [["Cs", "4i", 0.4552, 0, 0.6966], ["Sn", "4i", 0.2152, 0, 0.1009], ["Te", "4i", 0.1894, 0, 0.6778], ["Se", "2a", 0, 0, 0]]}}, "notes_on_the_results": {"notes": ["With a gap as narrow as this crystal's, r²SCAN+rVV10 can put the wrong valley lowest, as it does in Ge.", "Through its 2 Te and 1 Se, Sn shares corners with 3 Sn (Sn–Te/Se–Sn 94 to 180°). That count leaves out Cs.", "The formation energy is relative to bcc Cs, grey Sn, trigonal Te and trigonal Se.", "No moments survive from a start with parallel spins.", "The band gap is indirect, from a point near k = (0, 0.07, 0) to the zone-boundary point k = (0.5, 0.5, −0.5). The least direct gap lies at Γ. Here k is in the reciprocal axes of the conventional cell.", "In r²SCAN+rVV10, a gap as narrow as this crystal's is often half the real one, or less."], "on_the_method": {"known_error": "On compounds with a large volume per atom in our tests, it missed measured formation enthalpies by 0.06 eV per atom and volumes by 1.7% on average. Its competing phases and elements may have used any of our builds. Put on one zero, their energies agreed within 0.13 meV per atom in nine of ten, but about one magnetic run in fifty ended in another state."}}, "run_times": {"relaxation_and_ground_state": ["The learned potential PET-MAD, first guess at the structure, which DFT may not use (7 atoms): 16 s on 4 vCPUs (AMD EPYC).", "r²SCAN+rVV10 single point, 2 runs (7 atoms): 10 s (48 k-points) and 15 s (36 k-points, spin-polarised) on 4 vCPUs (Intel Xeon).", "r²SCAN+rVV10 relaxation, 2 runs (7 atoms): 16 s (144 k-points, 7 steps) and 18 s (81 k-points, 8 steps) on 16 vCPUs (Intel Xeon).", "r²SCAN+rVV10 single point with band energies, 2 runs (7 atoms, 108 k-points): 7 s (bands at 45 k-points) and 10 s (bands at 140 k-points) on 16 vCPUs (Intel Xeon).", "r²SCAN+rVV10+SOC single point with band energies (7 atoms, 48 k-points, bands at 12 k-points): 6 s on 16 vCPUs (AMD EPYC).", "Together these used 18 vCPU-minutes."]}}